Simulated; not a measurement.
{"formula": "CaAgAu4In2", "space_group": "R-3m", "property": "Mössbauer parameters", "of": {"nucleus": "197Au"}, "method": {"name": "r²SCAN", "program": "dft", "known_error": "Those of linear gold(I) were 11 to 38% too small, and those of square-planar gold(III) up to 1.9 mm/s off, most of all where the measured one is near zero."}, "notes": ["Spin–orbit coupling is left out, which can move the gradients at and beside Au and In. In our tests it moved some heavy elements' by next to nothing, and Bi's in Bi₂Se₃ by over half.", "The line was fitted to shifts from −1.47 to +2.45 mm/s, so one outside that range may be further off."], "values": {"sites": {"Au1": {"isomer_shift_mm_per_s": null, "quadrupole_splitting_mm_per_s": 0.6, "Vzz_1e21_V_per_m2": 5.69, "asymmetry": 0, "Vzz_axis": "along c (towards a neighbouring In)"}, "Au2": {"isomer_shift_mm_per_s": null, "quadrupole_splitting_mm_per_s": 0.37, "Vzz_1e21_V_per_m2": 3.51, "asymmetry": 0, "Vzz_axis": "along c (towards a neighbouring Ag)"}}}, "structure": {"cell": {"a": 4.699, "c": 25.799}, "sites": [["Ca", "3a", 0, 0, 0], ["Ag", "3b", 0, 0, 0.5], ["Au", "6c", 0, 0, 0.128], ["Au", "6c", 0, 0, 0.3906], ["In", "6c", 0, 0, 0.2452]], "relaxed_in": "r²SCAN", "starting_structure": "a calculated one from the Alexandria database"}, "ground_state": {"method": "r²SCAN", "program": "dft", "energy_above_hull_meV_per_atom": 79, "magnetic_order": "none"}, "notes_on_the_results": {"notes": ["The parameters are for atoms at rest. Velocities are for the γ ray of 77.3 keV. The splitting has the sign of eQVzz, for the ground level's tabulated quadrupole moment Q of +547 mb (Stone, IAEA, INDC(NDS)-0833, 2021). A site's number counts its element's sites in the structure's order.", "At Au1 the isomer shift comes out as +2.11 mm/s.", "At Au2 the isomer shift comes out as +4.72 mm/s.", "By Löwdin's projections in the DFT code, Au1's d orbitals hold 9.73 electrons, and dxy + dx²−y² − (dxz + dyz)/2 − dz² is 0.00, with z along the axis of Vzz; Au2's d orbitals hold 9.70 electrons, and dxy + dx²−y² − (dxz + dyz)/2 − dz² is −0.05, with z along the axis of Vzz. These counts move charge from anions to cations, so they compare only between sites with like neighbours, and to about 0.03 electron. A positive imbalance makes Vzz more positive, but uneven p orbitals, which aren't counted, often outweigh it.", "The isomer shift is against a source in Pt, from the density at the nucleus by a straight line that is fitted to the measured shifts of 12 sites. It misses those by nearly a fifth of their range, so the shift isn't given as a value."]}, "run_times": {"this_property": ["r²SCAN single point with electric field gradients (8 atoms, 2,916 k-points): 2.3 min on 4 vCPUs (Intel Xeon).", "r²SCAN single point with electric field gradients on a coarser k-mesh as a check (8 atoms, 1,323 k-points): 32 s on 4 vCPUs (Intel Xeon).", "r²SCAN single point (8 atoms, 578 k-points): 32 s on 4 vCPUs (Intel Xeon).", "Together these used 14 vCPU-minutes."]}}